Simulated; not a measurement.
{"material": "amorphous SiO₂/largely crystalline HfO₂ with an oxide layer of 50% Nb and 50% Tl", "family": "dipole layers between amorphous silica and largely crystalline hafnia", "design": {"dopant": "Nb", "codopant": "Tl", "share": 50}, "added_cations_1e14_per_cm2": {"Nb": 3.63, "Tl": 3.63}, "method": "Learned potentials made this structure. NEP89 quenched the two films, and PET-MAD relaxed them, and then, with every mass set to 25 u, melted the middle of the stack at 5000 K, held it at 3200 K for 4.5 ps, cooled it to 1400 K in 9 ps and then to 100 K, and relaxed it. r²SCAN at 500 eV (PAW, Γ point, dipole correction) then relaxed it for up to 12 steps, towards 0.12 eV/Å. Atoms tagged 0 stayed where the potentials put them, and those tagged 2 moved as one body. The undoped stacks' and crystalline oxides' values were calculated beforehand in the DFT code, with the same PAW files. A threshold shift is the vacuum step of a blank, which is the same stack with a layer of HfO₂, less this stack's.", "check_against_measurements": "This method missed its check: for six elements, differences between mean shifts were 0.32 V off, where 0.25 was allowed and predicting no change gives 0.44. That supports a large change's direction, and not its size. The other quantities are unchecked. No measured shift was compared for Nb. No measured shift was compared for Tl.", "limits": "There is no silicon channel, gate metal or fixed charge, and the layer was put at the interface by hand. The potentials have no explicit long-range electrostatics. PET-MAD's energies favour large dipoles more than r²SCAN's do, so it probably exaggerates differences between layers. The slab's free faces can set its gap. The melt's height is fixed by an assumed volume for each oxide, which the added thickness mostly repeats.", "note": "This is one small glass. Its step scatters from glass to glass by 0.6 to 1.2 V, depending on the layer, so only the mean of many is a prediction. A state's shares are as the DFT code divides it among the atoms, and another division would give other shares.", "zero_of_the_shifts": "The blank only adds HfO₂ to HfO₂, which should shift nothing, yet its vacuum step lies 0.26 ± 0.05 V from that of the stack with no layer, for an unknown cause. So the zero of these shifts is unsure by about that much, and those from the blank were mostly more negative than the measured ones.", "threshold_shift_of_all_cells_V": {"mean": -0.577, "standard_error": 0.077, "cells": 125, "mean_from_the_stack_with_no_layer": -0.313}, "r2SCAN": {"vacuum_step_hafnia_less_silica_eV": -0.727, "slab_gap_eV": 3.406, "highest_filled_state_shares": {"O": 0.62, "Si": 0.0, "Hf": 0.06, "Nb": 0.0, "Tl": 0.32}, "lowest_empty_state_shares": {"O": 0.31, "Si": 0.01, "Hf": 0.1, "Nb": 0.5, "Tl": 0.08}, "threshold_shift_V": -0.563, "largest_force_left_eV_per_angstrom": 0.107, "dopants": {"Nb": {"effective_coordination_number": 4.16, "oxygen_bond_angstrom": 1.888, "share_of_its_oxygens_on_Si": 0.24, "share_of_its_oxygens_on_Hf": 0.59}, "Tl": {"effective_coordination_number": 3.86, "oxygen_bond_angstrom": 2.637, "share_of_its_oxygens_on_Si": 0.05, "share_of_its_oxygens_on_Hf": 0.89}}, "Si_O_Si_bridges": 46, "oxygens_on_one_Si": 4, "O_O_bonds": 0}, "structure_from_the_learned_potentials": {"cell_angstrom": [10.5, 10.5, 30.0], "elements": "O Si O Si O O O Si Si Si Si O O O O O O O Si O O O O O O O O Si Si O O O Si Si Si Si O O O O O Si O Si Si O O Si O O O Si Si Si O O Si O O O O O O O O O O Si Si O O Si O O O Hf Hf O O O O Hf Hf O O Hf O O O Hf Hf O Hf O O O O O O Hf Hf Hf O Hf Hf O O O O O O O O O Hf Hf Hf O O O O Hf Hf O O O Hf O O Hf O Hf Hf O Hf O O O O Hf O O O O O O Nb O Tl O O Tl O O O Nb Tl O O Tl Nb Nb O O", "tags": "00011100100010000111001100100010110000110000111000011111110011111011111012211122112222122111112111222211121111111112222122222211112121212212222211111111111111111111", "positions_angstrom": [[5.39, 8.342, 6.076], [2.246, 3.444, 6.16], [2.34, 6.485, 8.144], [2.187, 8.758, 11.779], [8.89, 4.692, 10.935], [6.104, 9.744, 12.773], [1.194, 2.421, 5.442], [0.856, 8.887, 6.659], [7.408, 4.459, 10.263], [4.861, 2.137, 6.775], [2.404, 6.354, 6.515], [0.125, 1.775, 7.768], [9.609, 9.405, 10.643], [1.341, 10.381, 6.221], [5.27, 7.155, 8.392], [6.27, 3.005, 6.787], [5.158, 4.375, 8.635], [3.947, 3.262, 10.749], [1.469, 1.342, 11.598], [5.944, 7.261, 12.898], [3.773, 2.955, 5.868], [7.704, 4.504, 8.67], [5.122, 1.196, 15.299], [4.754, 3.385, 13.453], [3.962, 6.274, 6.146], [1.108, 8.76, 8.256], [2.442, 7.942, 10.406], [6.443, 4.4, 7.639], [5.823, 9.786, 6.69], [7.312, 9.922, 6.101], [7.302, 0.178, 10.568], [1.628, 7.661, 5.92], [4.147, 2.544, 12.212], [6.638, 0.599, 12.003], [0.986, 2.712, 8.748], [5.941, 8.342, 9.247], [6.418, 5.698, 6.647], [5.719, 9.681, 8.319], [1.996, 10.318, 11.491], [0.753, 8.255, 12.383], [4.353, 1.982, 8.326], [0.433, 1.247, 6.264], [5.031, 0.62, 6.216], [8.786, 10.09, 6.654], [7.273, 6.498, 12.351], [5.176, 8.494, 10.646], [3.561, 8.555, 12.677], [1.553, 7.498, 9.158], [9.752, 8.802, 6.391], [9.444, 0.815, 5.802], [1.853, 4.984, 5.825], [9.31, 0.973, 13.4], [10.403, 5.142, 10.384], [5.15, 8.526, 12.255], [9.524, 1.409, 14.937], [0.029, 1.438, 12.358], [9.705, 8.73, 12.131], [6.474, 3.089, 10.321], [0.121, 3.906, 9.395], [8.699, 10.322, 8.269], [7.542, 8.278, 9.491], [7.886, 5.488, 13.433], [2.622, 2.055, 12.527], [0.251, 6.576, 9.67], [1.467, 1.884, 10.067], [2.088, 3.343, 7.759], [0.6, 5.216, 11.845], [8.312, 9.713, 9.714], [4.956, 3.043, 9.518], [6.699, 5.741, 11.005], [4.103, 3.747, 16.444], [5.295, 6.881, 6.79], [1.862, 6.992, 17.012], [7.744, 0.483, 24.553], [7.416, 9.233, 22.74], [4.769, 5.814, 20.197], [7.064, 0.505, 19.04], [0.841, 7.309, 20.878], [10.185, 0.488, 24.502], [4.887, 9.239, 22.544], [6.178, 2.206, 18.577], [10.374, 6.762, 16.562], [1.053, 3.983, 23.029], [2.493, 3.982, 24.555], [4.934, 7.488, 24.502], [8.89, 5.733, 24.129], [0.781, 4.138, 20.966], [7.744, 3.983, 24.558], [2.166, 2.233, 22.741], [10.233, 2.434, 20.496], [7.364, 7.394, 19.065], [8.732, 7.732, 17.549], [7.467, 3.583, 19.364], [8.787, 9.705, 19.186], [2.494, 0.482, 24.555], [0.824, 3.431, 16.475], [0.154, 0.485, 17.481], [2.827, 1.432, 17.418], [7.416, 2.234, 22.742], [3.638, 5.732, 24.13], [3.639, 9.231, 24.129], [6.303, 3.984, 23.03], [1.019, 8.934, 18.892], [9.781, 5.662, 20.443], [10.194, 9.003, 20.462], [2.166, 9.233, 22.74], [8.822, 3.913, 20.841], [6.071, 7.417, 20.873], [3.091, 5.129, 18.985], [3.565, 7.524, 20.125], [3.387, 10.357, 19.803], [1.224, 2.419, 19.109], [0.204, 5.935, 18.64], [5.992, 4.203, 20.717], [2.397, 3.353, 17.642], [1.052, 0.483, 23.03], [8.89, 2.234, 24.13], [10.185, 3.988, 24.499], [10.139, 2.24, 22.545], [8.794, 7.504, 20.569], [7.744, 7.483, 24.554], [1.054, 7.483, 23.027], [8.889, 9.233, 24.129], [2.494, 7.482, 24.553], [10.138, 9.242, 22.543], [10.137, 5.742, 22.544], [4.819, 9.175, 20.421], [0.209, 6.396, 14.532], [8.409, 1.71, 19.923], [1.933, 6.928, 19.002], [2.166, 5.732, 22.74], [1.759, 0.453, 18.819], [6.303, 7.483, 23.029], [0.596, 0.454, 20.763], [6.303, 0.482, 23.028], [8.111, 5.512, 19.115], [7.416, 5.732, 22.743], [10.185, 7.488, 24.5], [8.857, 3.056, 17.81], [3.639, 2.232, 24.131], [4.888, 2.239, 22.546], [4.934, 3.987, 24.502], [4.934, 0.485, 24.501], [4.887, 5.742, 22.545], [7.795, 1.371, 12.848], [7.722, 0.063, 16.965], [9.368, 3.306, 16.087], [8.643, 7.467, 12.155], [4.09, 2.407, 20.278], [5.213, 1.356, 11.868], [7.204, 3.234, 15.56], [1.634, 0.473, 15.233], [6.069, 9.129, 18.797], [6.099, 0.29, 20.85], [9.311, 9.824, 13.25], [5.411, 2.936, 15.269], [5.83, 9.472, 15.752], [9.966, 3.691, 14.007], [5.713, 6.263, 18.548], [4.323, 6.351, 16.288], [9.854, 5.314, 13.35], [9.351, 9.699, 17.201], [10.251, 8.724, 15.883], [9.181, 5.136, 16.152]]}, "structure_after_r2SCAN": {"cell_angstrom": [10.5, 10.5, 30.0], "elements": "O Si O Si O O O Si Si Si Si O O O O O O O Si O O O O O O O O Si Si O O O Si Si Si Si O O O O O Si O Si Si O O Si O O O Si Si Si O O Si O O O O O O O O O O Si Si O O Si O O O Hf Hf O O O O Hf Hf O O Hf O O O Hf Hf O Hf O O O O O O Hf Hf Hf O Hf Hf O O O O O O O O O Hf Hf Hf O O O O Hf Hf O O O Hf O O Hf O Hf Hf O Hf O O O O Hf O O O O O O Nb O Tl O O Tl O O O Nb Tl O O Tl Nb Nb O O", "tags": "00011100100010000111001100100010110000110000111000011111110011111011111012211122112222122111112111222211121111111112222122222211112121212212222211111111111111111111", "positions_angstrom": [[5.39, 8.342, 6.076], [2.246, 3.444, 6.16], [2.34, 6.485, 8.144], [2.177, 8.69, 11.778], [8.882, 4.647, 10.934], [6.086, 9.683, 12.76], [1.194, 2.421, 5.442], [0.856, 8.887, 6.659], [7.4, 4.422, 10.256], [4.861, 2.137, 6.775], [2.404, 6.354, 6.515], [0.125, 1.775, 7.768], [9.641, 9.296, 10.57], [1.341, 10.381, 6.221], [5.27, 7.155, 8.392], [6.27, 3.005, 6.787], [5.158, 4.375, 8.635], [3.952, 3.25, 10.76], [1.446, 1.249, 11.545], [5.933, 7.194, 12.887], [3.773, 2.955, 5.868], [7.704, 4.504, 8.67], [5.023, 0.77, 15.042], [4.731, 3.169, 13.475], [3.962, 6.274, 6.146], [1.108, 8.76, 8.256], [2.456, 7.889, 10.403], [6.443, 4.4, 7.639], [5.823, 9.786, 6.69], [7.312, 9.922, 6.101], [7.301, 0.082, 10.541], [1.628, 7.661, 5.92], [4.118, 2.429, 12.177], [6.598, 0.514, 11.95], [0.986, 2.712, 8.748], [5.941, 8.342, 9.247], [6.418, 5.698, 6.647], [5.719, 9.681, 8.319], [1.988, 10.234, 11.425], [0.738, 8.178, 12.376], [4.353, 1.982, 8.326], [0.433, 1.247, 6.264], [5.031, 0.62, 6.216], [8.786, 10.09, 6.654], [7.266, 6.434, 12.339], [5.181, 8.461, 10.644], [3.552, 8.493, 12.672], [1.553, 7.498, 9.158], [9.752, 8.802, 6.391], [9.444, 0.815, 5.802], [1.853, 4.984, 5.825], [9.243, 0.855, 13.281], [10.402, 5.127, 10.392], [5.142, 8.464, 12.252], [9.406, 1.095, 14.868], [-0.01, 1.277, 12.264], [9.687, 8.618, 12.062], [6.477, 3.048, 10.291], [0.121, 3.906, 9.395], [8.699, 10.322, 8.269], [7.545, 8.23, 9.429], [7.865, 5.411, 13.414], [2.586, 1.961, 12.479], [0.256, 6.568, 9.69], [1.464, 1.848, 10.038], [2.088, 3.343, 7.759], [0.594, 5.083, 11.842], [8.329, 9.649, 9.687], [4.954, 3.036, 9.52], [6.674, 5.684, 10.995], [3.907, 3.165, 16.388], [5.295, 6.881, 6.79], [1.758, 6.4, 16.916], [7.469, -0.237, 24.334], [7.141, 8.513, 22.52], [4.538, 5.092, 19.996], [6.797, -0.176, 18.823], [0.58, 6.621, 20.677], [9.91, -0.232, 24.283], [4.612, 8.52, 22.324], [5.965, 1.534, 18.263], [10.246, 6.195, 16.452], [0.778, 3.263, 22.809], [2.218, 3.262, 24.336], [4.659, 6.768, 24.282], [8.615, 5.013, 23.909], [0.501, 3.435, 20.738], [7.469, 3.263, 24.338], [1.892, 1.513, 22.521], [9.956, 1.738, 20.263], [7.11, 6.702, 18.86], [8.536, 7.084, 17.4], [7.219, 2.911, 19.13], [8.489, 9.036, 19.015], [2.219, -0.238, 24.335], [0.684, 2.927, 16.323], [-0.107, -0.158, 17.281], [2.579, 0.758, 17.212], [7.141, 1.514, 22.522], [3.363, 5.012, 23.91], [3.364, 8.512, 23.909], [6.028, 3.265, 22.81], [0.68, 8.234, 18.646], [9.517, 4.955, 20.229], [9.908, 8.305, 20.247], [1.891, 8.513, 22.521], [8.547, 3.216, 20.63], [5.838, 6.712, 20.653], [2.838, 4.413, 18.876], [3.328, 6.796, 20.004], [3.108, 9.572, 19.539], [1.014, 1.719, 18.937], [-0.002, 5.267, 18.448], [5.74, 3.468, 20.499], [2.197, 2.709, 17.54], [0.778, -0.237, 22.81], [8.615, 1.514, 23.911], [9.91, 3.268, 24.279], [9.864, 1.52, 22.325], [8.535, 6.797, 20.359], [7.47, 6.763, 24.335], [0.779, 6.763, 22.807], [8.614, 8.513, 23.91], [2.219, 6.762, 24.333], [9.863, 8.522, 22.324], [9.862, 5.022, 22.324], [4.564, 8.452, 20.203], [0.318, 5.863, 14.493], [8.117, 1.028, 19.694], [1.719, 6.236, 18.888], [1.891, 5.012, 22.521], [1.489, -0.243, 18.602], [6.028, 6.763, 22.809], [0.318, -0.255, 20.531], [6.028, -0.237, 22.809], [7.866, 4.833, 18.896], [7.141, 5.012, 22.523], [9.91, 6.768, 24.28], [8.831, 2.517, 17.742], [3.364, 1.512, 23.911], [4.614, 1.519, 22.327], [4.659, 3.267, 24.282], [4.66, -0.235, 24.281], [4.612, 5.022, 22.326], [7.75, 1.326, 12.757], [7.46, -0.609, 16.761], [9.214, 2.816, 15.985], [8.612, 7.385, 12.067], [3.902, 1.635, 20.062], [5.168, 1.252, 11.735], [7.084, 2.777, 15.585], [1.466, 0.014, 15.066], [5.798, 8.426, 18.57], [5.794, -0.388, 20.615], [9.21, 9.714, 13.131], [5.29, 2.488, 15.247], [5.366, 9.002, 15.725], [9.758, 3.275, 13.799], [5.458, 5.551, 18.34], [4.003, 5.776, 16.004], [9.787, 4.965, 13.308], [9.092, 9.037, 17.032], [9.999, 8.11, 15.694], [9.04, 4.663, 15.928]]}, "run_times": ["melt and quench of 2 cells with the learned potential PET-MAD, 64 runs (164 atoms): 2,164 to 11,485 s each on 4 vCPUs (AMD EPYC, Intel Xeon).", "r²SCAN relaxation, 126 runs (164 atoms): 118 to 1,470 s each on 16 vCPUs (AMD EPYC, Intel Xeon).", "HSE06 single point, 4 runs (164 atoms): 446 to 1,003 s each on 16 vCPUs (AMD EPYC, Intel Xeon)."]}